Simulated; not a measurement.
{"title": "Selective deposition: HfCl₄ [hafnium tetrachloride] on a layer of the inhibitor aniline on bare Ir(111)", "layer": {"each_molecule_binds_by": "aniline → aniline*", "molecules_in_the_full_cell": 2, "molecules_per_nm2": 1.3, "note": "The layer is taken as given here, whether or not it would form and last at a process's temperature."}, "notation": "A star marks what is bound to the surface, and an inhibitor's group is written as its formula in square brackets.", "series": [{"series": "Selective deposition: HfCl₄ [hafnium tetrachloride] on a layer of aniline on each surface", "what_changes": "the surface"}, {"series": "Selective deposition: each precursor on a layer of aniline on bare Ir(111)", "what_changes": "the precursor"}, {"series": "Selective deposition: HfCl₄ [hafnium tetrachloride] on a layer of each inhibitor on bare Ir(111)", "what_changes": "the inhibitor"}], "method": {"slab": "The slab was cut from the bulk crystal, with 4 atomic layers. The lowest 2 are held at the bulk's places. Its pattern was then repeated in a wider cell. Learned potentials proposed the layer's packing. For this record DFT relaxed all but the 50 held atoms of the slab's 128 (Ir₁₀₀C₁₂H₁₄N₂), in a periodic cell of 13.55 by 13.55 Å at 120° (1.59 nm²) that is 22.5 Å high. Those atoms and that height are the full layer's.", "dft": "Plane-wave PAW DFT, with a cutoff of 570 eV (around which the plane waves fade out), a 2×2 mesh of k-points shifted from Γ by 0.5 and 0.5 of a step, Gaussian smearing of 0.2 eV and a dipole correction. Each gas is one molecule in a box, at the same cutoff. Structures were converged on r²SCAN+rVV10's own forces, to 0.05 eV/Å, or at worst 0.1, unless a doubt says otherwise, by our optimiser, in which a learned potential only chooses the next point. Each energy is then a single point with a search for lower electronic states, magnetic ones included. The values in optB88-vdW and rev-vdW-DF2 are such single points on r²SCAN+rVV10's structures, and not those methods' own minima or saddles.", "search": "The structures were proposed by the potential PET-MAD (PET-MAD-S 1.6, learned from r²SCAN without spin), with D3(BJ) added. For binding, the whole precursor was dropped on the layer from up to 32 starts, and the lowest were briefly annealed with the layer. A reaction's own start counts as bound too, unless the potential's way in to it has a hump that would hinder it. A lower start behind such a hump is noted, or listed as a reaction if it binds by over 1.8 eV. Each search's energies count from the lowest, in DFT, of a few forms of the layer alone, among them any lower one that it had itself made. These reactions were searched, unless a note says otherwise: the sort that is fastest on the clean face and up to two others, at the roomiest places that the layer leaves, and the likeliest of a few sorts of attack on the inhibitor. For each, the precursor was lowered into the layer from up to 32 starts, held with its bonds half made, and annealed. The lowest structures were climbed to saddles, or scanned along those bonds. Where the top was low, the precursor was also drawn back out by stages, to look for a higher point on its way in. DFT then converged the best path's top and its products, but didn't follow the path between them. A saddle has a negative curvature in DFT along the reacting bonds, and may have soft unstable motions besides. Where none was reached, the top is a structure that springs held, without the springs' energy, which can lie above or below the true saddle. Where the way in has a top too, the values are for the one whose free energy at 500 K is estimated to be higher, and each rate takes whichever is higher by its own method and temperature. A second learned potential also annealed some of the best structures, and its structure is used where DFT found that clearly lower. A lower pose or path, or another reaction altogether, may exist.", "states": "All of these are r²SCAN+rVV10's, unless a key names another method. An atom's number is its place in the cell, and a bonded neighbour is any atom within about 1.3 times the sum of the covalent radii, which at a saddle can be a mere contact. Energies count from the surface before the step, with any arriving gas far away. The dipole is the whole cell's, and is positive where its positive end is on top. The room above a site is the mean distance to the inhibitors' nearest heavy atom from points 1.5, 3 and 4.5 Å above it, each counted up to 6 Å. Positions are those of the precursor and the atoms that hold it, with the vacuum along +z.", "rates": "Rates are by transition-state theory, from each named method's energies on r²SCAN+rVV10's structures, with a value for each temperature. The spread is the range of the methods' logarithms. rev-vdW-DF2 and optB88-vdW are close kin, so their agreement shows little. Gases are ideal, with their translation, rigid rotation, symmetry number and spin. Vibrations from the clean face are r²SCAN+rVV10's harmonic ones for the same sort of state without the inhibitor, so they leave out any entropy that crowding takes. Estimated vibrations come from a rule of ours, which turns a gas's rigid motions into soft vibrations and is fitted to calculated ones, so their prefactors are only typical ones. On 919 calculated states, most of them outside that fit, it misses the free energy's thermal part by 12% on average (about 13-fold in a rate at 280 °C), and by far more with bulky ligands, so it's shifted to match a like calculated state where there is one. Every site is taken to cover 0.2 nm², to match the calculated one, to ignore its neighbours and to trap each molecule that strikes it while it's empty. Desorption follows from that by detailed balance. “At once” marks a constant over kT/h, about 10¹³ s⁻¹, where this theory fails and no spread is given. A reaction's rate is how fast an unreacted site is converted for good, if that were its only reaction. A product can fall back until its by-product leaves, or until a further step uses it up, which is assumed to take a second. Only the time that a site spends unreacted is counted, so a rate can exceed that step's. The rate includes the wait for a molecule, so it can't exceed the collisions, and methods that all reach that limit may still differ on the barrier. Tunnelling, other conformers and a weakly bound molecule's free gliding are left out, so the spread isn't the whole error. These are single steps on an ideal face, and not rates of growth."}, "known_errors": ["This method's transition states missed our check against measurements: r²SCAN+rVV10 put 18 of 19, mostly of small molecules on silicon and metals, lower against the gas than experiments do, and was off by 0.38 eV on average (76% of their mean size, or 3.7 decades in a rate at 250 °C), and rev-vdW-DF2 by 0.30 eV (59%). A second check judged r²SCAN+rVV10's mean errors by pass marks that we fixed beforehand. Its measurements are mostly of small molecules, and its desorptions mostly of weakly bound ones, near 200 K. The 55 free-energy barriers to desorption from metals were 22% off, mostly too high, which passes, but is no better than guessing one value for all (rev-vdW-DF2 was 30% off, mostly too low, and misses). Without Au and Ag r²SCAN+rVV10's error is 32%, which would miss. The 31 on bare oxides and graphite were 18% off, which passes (rev-vdW-DF2 was 29% off, and misses). The 20 prefactors of desorption were 1.5 decades off, mostly too high, which only just passes, but is no better than guessing one value for all. The 16 free-energy barriers to a first reaction on metals were 26% off, mostly too low, which misses (rev-vdW-DF2 was 26% off, mostly too low, and misses). The 14 free-energy barriers to a layer's decomposition on metals were 51% off, mostly too high, which misses, and is no better than guessing one value for all (rev-vdW-DF2 was 50% off, and misses). The worst was four times too high, in a perfect layer that left its fragments no free site, and 3 more layers gave no value. The 10 chances that a precursor reacts at a collision were 4.2 decades off, too high in 8, which misses, and is no better than guessing one value for all (rev-vdW-DF2 was 4.0 decades off, too high in 8, and misses). About half of those references are our estimates from the dose that saturates a face, whereas the calculation is for its best site. The 12 chances that H₂ or CH₄ reacts at a collision with a metal were 1.6 decades off, too high in 12, which passes (rev-vdW-DF2 was 1.0 decades off, too high in 10, and passes). The 43 full layers' densities were 27% off, which misses. On metals the outcome was right for 42 of 43 molecules that react on heating, and 18 of 27 that leave whole, which misses. Another 5 of its slowest cases hadn't ended. No rate was checked for a precursor of Mo, Ru or Hf, on a native oxide, or for any precursor on a layer.", "The layer is one packing in a small periodic cell, on an ideal slab, and a missing molecule repeats in every cell. A real layer has a range of gaps, and boundaries and dirt, and can spread aside to make room. A co-reactant can also change it, as by hydrolysing a silane's remaining ligands. So these numbers don't say whether a real film grows. No barrier in a layer has been checked against a measurement.", "Forty cases on layers were searched again, from another seed and with twice the effort. In r²SCAN+rVV10, 76 bound states moved by 0.06 eV on average (5% of the binding), and three were lower by 0.2 to 0.9 eV. 126 reactions' tops moved by 0.15 eV (13% of their mean distance from the gas's level): 12 were lower by 0.2 to 1.3 eV, and 14 higher by 0.2 to 1.0. So the fastest rate at 250 °C moved over a hundredfold on 17 of 75 faces. Both searches share their potentials and their rules for sites, and can miss the same path.", "Outside the rates, energies are electronic ones, extrapolated to no smearing, with no zero-point, thermal or entropy terms and no spin–orbit coupling. They hold for this slab and coverage, and the slab's size wasn't varied for this case.", "These are calculated steps on ideal slabs, and no forecast of whether or where a film grows, even where the methods agree. A rule that we built on such steps called 22 of 50 published cases of selective deposition rightly (44%), where always saying “no selectivity” gets 25."], "on_the_full_layer": {"the_layer_alone": {"room_above_the_roomiest_site_Å": 4.9, "work_function_eV": 3.57, "dipole_e_Å": 1.83}, "binding": {"value": {"quantity": "adsorption energy of the whole precursor, which is negative where it binds", "eV": {"r²SCAN+rVV10": -2.98, "optB88-vdW": -2.51, "rev-vdW-DF2": -2.45}, "agreement": "The slab's 3 methods with dispersion agree on the sign, and span 0.53 eV, or 18% of r²SCAN+rVV10's value."}, "held_by": "bonding of its Hf to the face's Ir, bonding of its Cl to the face's Ir and hydrogen bonding of its Cl to an inhibitor's H", "shortest_distances_Å": {"its Cl to the face's Ir": 2.49, "its Hf to the face's Ir": 2.72}, "height_of_its_Hf_above_the_undisturbed_layer's_highest_heavy_atom_Å": 0.2, "bader_charge_of_the_bound_molecule_e": -0.28}, "reactions": [{"sort": "scission of its Hf–Cl bond", "equation": "HfCl₄ → HfCl₃* + Cl*", "outcome": "DFT converged a saddle, which in the learned potential leads from the whole precursor to the products. On the way in between the inhibitors, the potential found no hump that lay above both its own top of the reaction and a level 1.1 eV under the gas.", "values": [{"quantity": "energy of the saddle, from the layer and the gas apart", "eV": {"r²SCAN+rVV10": -2.44, "optB88-vdW": -2.17, "rev-vdW-DF2": -2.02}, "agreement": "The slab's 3 methods with dispersion agree on the sign, and span 0.42 eV, or 17% of r²SCAN+rVV10's value."}, {"quantity": "barrier, from the bound precursor to the saddle", "eV": {"r²SCAN+rVV10": 0.54, "optB88-vdW": 0.35, "rev-vdW-DF2": 0.42}, "agreement": "The slab's 3 methods with dispersion span 0.19 eV, or 35% of r²SCAN+rVV10's value."}, {"quantity": "that top less the same reaction's on the clean face, each from its own reactants apart, in its own cell and at its own best site, which needn't be the same one", "eV": {"r²SCAN+rVV10": -0.66, "optB88-vdW": -0.87, "rev-vdW-DF2": -0.71}, "agreement": "The slab's 3 methods with dispersion agree on the sign, and span 0.21 eV, or 32% of r²SCAN+rVV10's value."}, {"quantity": "reaction energy with all the products on the surface, from the layer and the gas apart", "eV": {"r²SCAN+rVV10": -2.88, "optB88-vdW": -2.59, "rev-vdW-DF2": -2.45}, "agreement": "The slab's 3 methods with dispersion agree on the sign, and span 0.43 eV, or 15% of r²SCAN+rVV10's value."}], "states": [{"state": "the reaction's top", "energy_eV": -2.44, "lengths_Å": {"Hf129–Cl131": 3.54, "Cl131–Ir96": 2.39}, "height_of_its_Hf_above_the_undisturbed_layer's_highest_heavy_atom_Å": 0.2, "bonded_neighbours_Å": {"Ir96": "Cl131 2.39, 9 Ir at 2.69 to 2.75", "Hf129": "Cl133 2.37, Cl132 2.40, Cl130 2.40, Ir98 2.59, Ir85 2.97, Ir81 3.05", "Cl131": "Ir96 2.39"}, "bader_charges_e": {"Ir96": 0.12, "Hf129": 2.23, "Cl131": -0.54}, "work_function_eV": 4.51, "dipole_e_Å": 0.99}, {"state": "the products on the surface", "energy_eV": -2.88, "lengths_Å": {"Hf129–Cl131": 6.21, "Cl131–Ir96": 5.24}, "height_of_its_Hf_above_the_undisturbed_layer's_highest_heavy_atom_Å": 0.1, "bonded_neighbours_Å": {"Ir96": "9 Ir at 2.66 to 2.72", "Hf129": "Cl133 2.38, Cl132 2.38, Cl130 2.42, Ir98 2.72, Ir85 2.82, Ir81 2.86", "Cl131": "Ir94 2.41"}, "bader_charges_e": {"Ir96": -0.09, "Hf129": 2.23, "Cl131": -0.56}, "work_function_eV": 4.68, "dipole_e_Å": 0.84}], "positions_Å": {"the reaction's top": "Ir81 5.44 6.28 12.60; Ir85 8.13 6.25 12.61; Ir96 5.41 10.95 12.64; Ir98 6.78 8.63 12.58; Hf129 6.88 7.58 14.95; Cl130 8.47 9.02 16.02; Cl131 5.40 10.80 15.02; Cl132 8.00 5.60 15.71; Cl133 4.85 7.37 16.16"}}], "not_searched": ["No further reaction was searched, since in the learned potential the precursor reacts freely with the face itself."], "rates": {"celsius": [150, 250, 350], "gas_pressure_Pa": 10, "log10_collisions_with_a_site_per_second": [4.2, 4.1, 4.1], "the_whole_molecule": {"vibrations": "estimated", "entropy_of_adsorption_J_per_mol_K_at_250_C_and_1_bar": -180, "desorption": {"log10_prefactor_per_second_at_250_C": 17.3, "arrhenius_activation_energy_eV_at_250_C": {"r²SCAN+rVV10": 2.92, "rev-vdW-DF2": 2.39, "optB88-vdW": 2.45}, "log10_rate_constant_per_second": {"r²SCAN+rVV10": [-17.5, -10.8, -6.3], "rev-vdW-DF2": [-11.1, -5.7, -2.0], "optB88-vdW": [-11.9, -6.3, -2.5], "spread": [6.4, 5.1, 4.3]}}, "log10_share_of_sites_taken_if_it_did_not_react": {"r²SCAN+rVV10": [0.0, 0.0, 0.0], "rev-vdW-DF2": [0.0, 0.0, 0.0], "optB88-vdW": [0.0, 0.0, 0.0], "spread": [0.0, 0.0, 0.0]}}, "reactions": [{"equation": "HfCl₄ → HfCl₃* + Cl*", "note": "By r²SCAN+rVV10 at 150 °C its product mostly falls back, so its rate rests on the assumed further step, and would be higher if that is quicker.", "vibrations": "from the clean face and estimated", "over_its_transition_state_from_the_bound_molecule": {"log10_prefactor_per_second_at_250_C": 13.1, "arrhenius_activation_energy_eV_at_250_C": {"r²SCAN+rVV10": 0.58, "rev-vdW-DF2": 0.47, "optB88-vdW": 0.39}, "log10_rate_constant_per_second": {"r²SCAN+rVV10": [6.2, 7.5, 8.4], "rev-vdW-DF2": [7.5, 8.6, 9.3], "optB88-vdW": [8.4, 9.3, 9.9], "spread": [2.2, 1.8, 1.5]}}, "log10_reverse_rate_constant_per_second": {"r²SCAN+rVV10": [7.2, 8.2, 8.8], "rev-vdW-DF2": [7.2, 8.2, 8.9], "optB88-vdW": [7.3, 8.2, 8.9], "spread": [0.1, 0.0, 0.1]}, "log10_rate_of_first_reaching_its_product_per_site_per_second": {"r²SCAN+rVV10": [4.2, 4.1, 4.1], "rev-vdW-DF2": [4.2, 4.1, 4.1], "optB88-vdW": [4.2, 4.1, 4.1], "spread": [0.0, 0.0, 0.0]}, "log10_rate_per_site_per_second": {"r²SCAN+rVV10": [-1.0, -0.6, -0.4], "rev-vdW-DF2": [0.3, 0.4, 0.4], "optB88-vdW": [1.2, 1.1, 1.1], "spread": [2.2, 1.7, 1.5]}}]}}, "on_the_layer_with_one_molecule_missing": {"the_layer_alone": {"room_above_the_roomiest_site_Å": 5.6, "work_function_eV": 4.42, "dipole_e_Å": 1.09}, "binding": {"value": {"quantity": "adsorption energy of the whole precursor, which is negative where it binds", "eV": {"r²SCAN+rVV10": -2.47, "optB88-vdW": -2.03, "rev-vdW-DF2": -1.98}, "agreement": "The slab's 3 methods with dispersion agree on the sign, and span 0.49 eV, or 20% of r²SCAN+rVV10's value."}, "held_by": "bonding of its Hf to the face's Ir, bonding of its Cl to the face's Ir and hydrogen bonding of its Cl to an inhibitor's H", "shortest_distances_Å": {"its Cl to the face's Ir": 2.45, "its Hf to the face's Ir": 2.72}, "height_of_its_Hf_above_the_undisturbed_layer's_highest_heavy_atom_Å": 0.2, "bader_charge_of_the_bound_molecule_e": -0.13, "notes_on_the_results": {"doubts": ["The precursor binds less strongly here than on the full layer. That layer's pose was tried here too, less the missing molecule, and did worse than there."]}}, "reactions": [{"sort": "scission of its Hf–Cl bond", "equation": "HfCl₄ → HfCl₃* + Cl*", "outcome": "DFT converged a saddle, which in the learned potential leads from the whole precursor to the products. On the way in between the inhibitors, the potential found no hump that lay above both its own top of the reaction and a level 1.1 eV under the gas.", "values": [{"quantity": "energy of the saddle, from the layer and the gas apart", "eV": {"r²SCAN+rVV10": -1.97, "optB88-vdW": -1.52, "rev-vdW-DF2": -1.49}, "agreement": "The slab's 3 methods with dispersion agree on the sign, and span 0.48 eV, or 24% of r²SCAN+rVV10's value."}, {"quantity": "barrier, from the bound precursor to the saddle", "eV": {"r²SCAN+rVV10": 0.5, "optB88-vdW": 0.51, "rev-vdW-DF2": 0.49}, "agreement": "The slab's 3 methods with dispersion span 0.02 eV, or 4% of r²SCAN+rVV10's value."}, {"quantity": "that top less the same reaction's on the clean face, each from its own reactants apart, in its own cell and at its own best site, which needn't be the same one", "eV": {"r²SCAN+rVV10": -0.19, "optB88-vdW": -0.22, "rev-vdW-DF2": -0.19}, "agreement": "The slab's 3 methods with dispersion agree on the sign, and span 0.03 eV, or 16% of r²SCAN+rVV10's value."}, {"quantity": "reaction energy with all the products on the surface, from the layer and the gas apart", "eV": {"r²SCAN+rVV10": -2.19, "optB88-vdW": -1.71, "rev-vdW-DF2": -1.7}, "agreement": "The slab's 3 methods with dispersion agree on the sign, and span 0.49 eV, or 22% of r²SCAN+rVV10's value."}], "states": [{"state": "the reaction's top", "energy_eV": -1.97, "lengths_Å": {"Hf115–Cl117": 3.23, "Cl117–Ir98": 2.53}, "height_of_its_Hf_above_the_undisturbed_layer's_highest_heavy_atom_Å": 0.2, "bonded_neighbours_Å": {"Ir98": "Cl117 2.53, 9 Ir at 2.64 to 2.79", "Hf115": "Cl116 2.36, Cl119 2.36, Cl118 2.40, Ir100 2.60, Ir85 2.91, Ir90 3.13", "Cl117": "Ir98 2.53, Ir99 2.56"}, "bader_charges_e": {"Ir98": 0.02, "Hf115": 2.23, "Cl117": -0.49}, "work_function_eV": 4.9, "dipole_e_Å": 0.65}, {"state": "the products on the surface", "energy_eV": -2.19, "lengths_Å": {"Hf115–Cl117": 6.81, "Cl117–Ir98": 2.5}, "height_of_its_Hf_above_the_undisturbed_layer's_highest_heavy_atom_Å": 0.1, "bonded_neighbours_Å": {"Ir98": "Cl117 2.50, 9 Ir at 2.63 to 2.79", "Hf115": "Cl116 2.35, Cl118 2.40, Cl119 2.40, Ir90 2.67, Ir94 2.72, Ir89 3.26, Ir76 3.31", "Cl117": "Ir98 2.50, Ir99 2.56, Ir96 2.58"}, "bader_charges_e": {"Ir98": 0.04, "Hf115": 2.22, "Cl117": -0.43}, "work_function_eV": 4.97, "dipole_e_Å": 0.6}], "positions_Å": {"the reaction's top": "Ir85 8.11 6.22 12.60; Ir90 10.87 6.23 12.66; Ir98 6.77 8.57 12.59; Ir99 8.15 10.91 12.56; Ir100 9.52 8.62 12.57; Hf115 9.20 7.58 14.94; Cl116 7.38 6.65 16.11; Cl117 7.05 9.97 14.67; Cl118 11.01 6.02 15.22; Cl119 10.07 9.29 16.31"}}], "not_searched": ["No further reaction was searched, since in the learned potential the precursor reacts freely with the face itself."], "rates": {"celsius": [150, 250, 350], "gas_pressure_Pa": 10, "log10_collisions_with_a_site_per_second": [4.2, 4.1, 4.1], "the_whole_molecule": {"vibrations": "estimated", "entropy_of_adsorption_J_per_mol_K_at_250_C_and_1_bar": -180, "desorption": {"log10_prefactor_per_second_at_250_C": 17.3, "arrhenius_activation_energy_eV_at_250_C": {"r²SCAN+rVV10": 2.41, "rev-vdW-DF2": 1.92, "optB88-vdW": 1.97}, "log10_rate_constant_per_second": {"r²SCAN+rVV10": [-11.4, -5.9, -2.2], "rev-vdW-DF2": [-5.6, -1.2, 1.8], "optB88-vdW": [-6.2, -1.7, 1.4], "spread": [5.8, 4.7, 4.0]}}, "log10_share_of_sites_taken_if_it_did_not_react": {"r²SCAN+rVV10": [0.0, 0.0, 0.0], "rev-vdW-DF2": [0.0, 0.0, 0.0], "optB88-vdW": [0.0, 0.0, 0.0], "spread": [0.0, 0.0, 0.0]}}, "reactions": [{"equation": "HfCl₄ → HfCl₃* + Cl*", "note": "By r²SCAN+rVV10 at 150 °C its product mostly falls back, so its rate rests on the assumed further step, and would be higher if that is quicker, as when its parts move apart on the metal or one of them desorbs.", "vibrations": "from the clean face and estimated", "over_its_transition_state_from_the_bound_molecule": {"log10_prefactor_per_second_at_250_C": 13.1, "arrhenius_activation_energy_eV_at_250_C": {"r²SCAN+rVV10": 0.54, "rev-vdW-DF2": 0.53, "optB88-vdW": 0.56}, "log10_rate_constant_per_second": {"r²SCAN+rVV10": [6.7, 7.9, 8.7], "rev-vdW-DF2": [6.8, 8.0, 8.8], "optB88-vdW": [6.5, 7.7, 8.6], "spread": [0.3, 0.3, 0.2]}}, "log10_reverse_rate_constant_per_second": {"r²SCAN+rVV10": [9.7, 10.2, 10.6], "rev-vdW-DF2": [9.9, 10.4, 10.7], "optB88-vdW": [10.1, 10.5, 10.8], "spread": [0.4, 0.3, 0.2]}, "log10_rate_of_first_reaching_its_product_per_site_per_second": {"r²SCAN+rVV10": [4.2, 4.1, 4.1], "rev-vdW-DF2": [4.2, 4.1, 4.1], "optB88-vdW": [4.2, 4.1, 4.1], "spread": [0.0, 0.0, 0.0]}, "log10_rate_per_site_per_second": {"r²SCAN+rVV10": [-3.1, -2.4, -1.8], "rev-vdW-DF2": [-3.1, -2.4, -1.9], "optB88-vdW": [-3.6, -2.8, -2.2], "spread": [0.5, 0.4, 0.4]}}]}}, "run_times": ["annealing of the layer with the learned potential PET-MAD and D3(BJ), 2 runs (114 to 128 atoms): 266 to 300 s each on 16 vCPUs (Intel Xeon).", "search for the precursor's poses on the layer with the learned potential PET-MAD and D3(BJ), 2 runs (119 to 133 atoms): 445 to 678 s each on 16 vCPUs (AMD EPYC, Intel Xeon).", "search for the precursor's reaction in the layer with the learned potential PET-MAD and D3(BJ), 2 runs (119 to 133 atoms): 1,658 to 2,306 s each on 16 vCPUs (AMD EPYC, Intel Xeon).", "r²SCAN+rVV10 relaxation of a molecule in the DFT code, with the learned potential PET-MAD choosing the steps (5 atoms): 39 s on 8 vCPUs (AMD EPYC).", "r²SCAN+rVV10 single point of a molecule in the DFT code, with a search for lower electronic states (5 atoms): 42 s on 8 vCPUs (AMD EPYC).", "r²SCAN+rVV10 relaxation, with the learned potential PET-MAD choosing the steps, 13 runs (114 to 133 atoms): 202 to 664 s each on 16 vCPUs (AMD EPYC, Intel Xeon).", "anneals by molecular dynamics, and relaxations with a learned potential, and not DFT, 7 runs (119 to 133 atoms): 136 to 203 s each on one shared H100.", "r²SCAN+rVV10 single point, with a search for lower electronic states, 9 runs (114 to 133 atoms): 1,577 to 4,532 s each on 16 vCPUs (AMD EPYC, Intel Xeon).", "r²SCAN+rVV10 search for a saddle in the DFT code, with the learned potential PET-MAD choosing the steps, 3 runs (119 to 133 atoms): 573 to 1,214 s each on 16 vCPUs (AMD EPYC, Intel Xeon).", "rev-vdW-DF2 single point, with a search for lower electronic states, 8 runs (114 to 133 atoms): 550 to 3,211 s each on 16 vCPUs (AMD EPYC, Intel Xeon).", "optB88-vdW single point, with a search for lower electronic states, 8 runs (114 to 133 atoms): 789 to 2,869 s each on 16 vCPUs (AMD EPYC, Intel Xeon).", "rev-vdW-DF2 single point of a molecule in the DFT code, with a search for lower electronic states (5 atoms): 55 s on 8 vCPUs (Intel Xeon).", "optB88-vdW single point of a molecule in the DFT code, with a search for lower electronic states (5 atoms): 61 s on 8 vCPUs (Intel Xeon)."]}